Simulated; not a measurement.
{"formula": "Li2In2TeSe3", "space_group": "C2", "property": "effective masses", "method": {"name": "r²SCAN+rVV10 without spin–orbit coupling or phonons, as the bare bands' conductivity masses, averaged over each edge's carriers at 300 K", "program": "The DFT code and BoltzTraP2 26.3.1", "known_error": "In our tests against HSE06 with spin–orbit coupling, r²SCAN's mean masses were 8% off for the electrons of 12 semiconductors and 13% off for the holes of nine, which were mostly too light."}, "notes": ["A carrier's mass is the harmonic mean over directions.", "The distance to the next band is the least at one k-point, among the states within 0.1 eV of the edge.", "Spin–orbit coupling on its heavy atoms can change the masses markedly.", "The remaining notes are on the crystal's structure and ground state.", "The gap in r²SCAN+rVV10 is typically 20 to 30% too narrow, by our tests.", "With spin–orbit coupling a gap in r²SCAN+rVV10 is usually too narrow, so it needn't be nearer the real one than the gap without."], "structure": {"cell": {"a": 13.285, "b": 6.017, "c": 6.141, "beta": 116.66}, "sites": [["Li", "4c", 0.1364, 0, 0.8675], ["In", "4c", 0.1261, 0.4723, 0.3833], ["Te", "2a", 0, 0.7527, 0], ["Se", "2b", 0, 0.2173, 0.5], ["Se", "4c", 0.2495, 0.7275, 0.7496]], "relaxed_in": "r²SCAN+rVV10", "starting_structure": "a calculated one from the Open Quantum Materials Database"}, "values": {"electron_mass_mₑ": 0.26, "electron_masses_by_direction_mₑ": {"at 11° from [10−1]": 0.24, "along b": 0.25, "at 30° from the normal to the ab plane": 0.28}, "electron_density_of_states_mass_mₑ": 0.25, "effective_density_of_conduction_states_at_300_K_per_cm3": 3e+18, "conduction_bottom_at": "Γ", "distance_to_the_next_conduction_band_eV": 1.09, "hole_mass_mₑ": 0.71, "hole_masses_by_direction_mₑ": {"at 17° from a": 0.33, "along b": 1.1, "at 17° from the normal to the ab plane": 4.1}, "hole_density_of_states_mass_mₑ": 1.1, "effective_density_of_valence_states_at_300_K_per_cm3": 2.8e+19, "valence_top_at": "Γ", "distance_to_the_next_valence_band_eV": 0.1}, "ground_state": {"method": "r²SCAN+rVV10", "program": "dft", "energy_above_hull_meV_per_atom": 6, "magnetic_order": "none"}, "run_times": {"this_property": ["r²SCAN+rVV10 single point with band energies (8 atoms, 48 k-points, bands at 72 k-points): 21 s on 4 vCPUs (Intel Xeon).", "r²SCAN+rVV10 single point with band energies, 4 runs (8 atoms, 48 k-points): from 8 s (bands at 259 k-points) to 22 s (bands at 286 k-points) on 16 vCPUs, summing to 53 s.", "BoltzTraP2, band interpolation and Boltzmann transport (8 atoms, 4 bands, 593 irreducible k-points): 5 s on 4 vCPUs (AMD EPYC).", "Together these used 16 vCPU-minutes."]}}